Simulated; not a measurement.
{"formula": "RuMo2Se4", "space_group": "P-1", "property": "band gap", "method": {"name": "HSE06, without phonons or spin–orbit coupling, but for the values that name the coupling", "program": "dft"}, "values": {"band_gap_eV": 0.91, "gap_type": "direct", "valence_top_at": "Γ", "conduction_bottom_at": "Γ", "least_direct_gap_eV": 0.91, "band_gap_with_spin_orbit_eV": 0.85}, "measured": ["Measured on Mo4Ru2Se8 (Chevrel phase, R-3): band gap 1.3 eV."], "structure": {"cell": {"a": 6.705, "b": 6.709, "c": 6.814, "alpha": 92.14, "beta": 94.38, "gamma": 94.02}, "sites": [["Ru", "2i", 0.0504, 0.4108, 0.238], ["Mo", "2i", 0.0845, 0.7625, 0.448], ["Mo", "2i", 0.2633, 0.4589, 0.5906], ["Se", "2i", 0.1222, 0.285, 0.8825], ["Se", "2i", 0.2304, 0.1311, 0.3809], ["Se", "2i", 0.2769, 0.7873, 0.7835], ["Se", "2i", 0.3705, 0.6265, 0.2716]], "relaxed_in": "r²SCAN", "starting_structure": "a calculated one from the Materials Project"}, "ground_state": {"method": "r²SCAN", "program": "dft", "energy_above_hull_meV_per_atom": 0, "band_gap_eV": 0.59, "magnetic_order": "none"}, "notes_on_the_results": {"notes": ["The gap with spin–orbit coupling is HSE06's, less the 0.06 eV that the coupling takes from the gap in r²SCAN on this structure."], "on_the_method": {"known_error": "In our tests on 13 compounds of Ru, Rh or Os without moments, to which it gave under 2.3 eV, HSE06's gap was always wider than the measured one, by 0.35 eV on average."}}, "run_times": {"this_property": ["HSE06 single point with band energies (14 atoms, 48 k-points, bands at 4 k-points): 45 s on 16 vCPUs (AMD EPYC).", "HSE06 single point (14 atoms, 48 k-points): 5.1 min on 16 vCPUs (AMD EPYC).", "r²SCAN+SOC single point with band energies (14 atoms, 48 k-points, with a search for the band edges over many further k-points): 33 s on 16 vCPUs (AMD EPYC).", "Together these used 1.7 vCPU-hours.", "Of these, the runs added for a study of the band edges with spin–orbit coupling (methods run: r²SCAN+SOC) used 8.8 vCPU-minutes.", "A calculation may also rest on runs that weren't added for it."]}}